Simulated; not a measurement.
{"material": "ZrO2 with Nd on 6.25% of the cation sites and compensating vacancies on 1.56% of the O sites, as a (111) film at 0% biaxial strain", "series": ["ZrO2 with 2 X on cation sites and 1 anion vacancy, in a cell of 32 formula units, as a (111) film at 0% strain: the element X changes", "Fluorite oxides with 2 Nd on cation sites and 1 anion vacancy, in a cell of 32 formula units, as a (111) film at 0% strain: the host changes", "ZrO2 with 2 Nd on cation sites and 1 anion vacancy, in a cell of 32 formula units, as a (111) film: the strain changes"], "method": "Plane-wave PAW DFT in our DFT code, with static nuclei, in a neutral periodic cell of 32 formula units, Zr30Nd2O63. Structures were searched with the learned potential PET-MAD, which also proposed the steps, and relaxed on r²SCAN+rVV10's forces at the k-point (¼, ¼, ¼). Values in r²SCAN, PBEsol and LDA are each relaxed again in that functional, on its own lattice, and HSE06's are single points on the r²SCAN+rVV10 structures. Energies, gaps and charges are taken on four k-points that include Γ, after a search for lower electronic states, which also tries spin in the main method, and in the others if the gap is narrow. A gap is between the last filled and the first empty level there, a defect's included. The smooth cutoff is centred at 570 eV, or 510 eV in HSE06. The film is a bulk cell with no surfaces, whose plane is held at this strain from the same composition's stress-free polar phase (positive is tensile). It can stretch and shear out of that plane. The polar phase's long axis is a, its polar and spacer layers alternate along b, and its polar axis is c. Space groups are those of the pure oxides. The starting state was tested for a plateau by relaxing its atoms further, towards 0.001 eV/Å, and then its cell if they moved, and any fall of over 0.5 meV per formula unit was kept. The reversed states and any minimum on a route weren't tested so. The cations are in one fixed quasi-random arrangement. The 4f shell of Nd is held in the core. Coordinations are Hoppe's effective ones, with their weighted bond lengths. The dopants' and vacancies' sites aren't searched again in the reversed state, so it can differ in energy. Uniform reversal is a climbing elastic band on which the rows of anions along c are held in step, as is the ions' net shift along a and b. The atoms are otherwise free. A barrier is its top over the starting state. That top wasn't tested for a second unstable direction, so a lower way may lie beside it. The polarisation is half the charge that a reversal moves along c, by Berry phases. Those phases, and the images' and the reversed state's energies, are at (¼, ¼, ¼). The steepest slope is the field along c at which the band's own path would run downhill throughout. Nothing is relaxed in a field, so it only estimates the intrinsic coercive field. Real films switch by nuclei and moving walls, at lower fields. The free path holds no atoms, and its barrier depends on the cell's size. It was searched with PET-MAD, on which its way between the saddles rests. The other methods have only the saddle that is highest in the main one.", "known_errors": ["The checks against measurements give mean differences, for r²SCAN+rVV10 unless another method is named. Our marks were set beforehand. A value's is in brackets, and changes between compositions or stresses have to be within 50% of their size, with 80% going the right way.", "The polarisation by the tetragonal route, against spontaneous ones inferred from Y-doped HfO2 films: 12% off on 3 values (mark 20%). This met our marks.", "That polarisation, against √3 times the remanent one of (111) HfO2 films with Ce, Y or Zr: 2.1 times as large on 5 values (mark 20%); the changes are 46% off; 2 of 2 go the right way. This missed our marks. A remanent value counts only the part of a film that is polar and switches.", "The steepest slope of a uniform reversal's energy against its polarisation, on the route where it's least, against the coercive fields along c of (111) HfO2 films with Ce, Y or Zr: 7.7 times as large on 5 values (mark 50%). This missed our marks. Films switch by nuclei and moving walls.", "Barriers have no measured values. Other dopants weren't checked, nor the effects of vacancies or strain.", "VASP's r²SCAN+rVV10 differs by 4% on 22 barriers (of 74 meV per formula unit on average).", "In undoped crystals, on 24 barriers (of 106 meV per formula unit on average), the differences from the RPA are 5% for r²SCAN+rVV10, 7% for r²SCAN, 5% for PBEsol, 9% for LDA and 12% for HSE06.", "The free path is searched twice, the second time harder, and the lower sound one is kept. ", "Our DFT code warns that the Berry phases' mesh is coarse, but 2×2×4 k-points changed 15 polarisations by 0.3% at most.", "Another quasi-random arrangement of the dopants changed 48 uniform barriers by 11% on average, and 37 meV per formula unit at most."], "starting_state": {"r²SCAN+rVV10": {"a_b_c_A": [5.29, 5.085, 5.127], "volume_per_cation_site_A3": 34.48, "by_element": {"Nd": {"coordination": 6.5, "bond_A": 2.352, "bader_charge_e": 2.2}, "Zr": {"coordination": 6.6, "bond_A": 2.144, "bader_charge_e": 2.69}, "O": {"coordination": 3.3, "bond_A": 2.149, "bader_charge_e": -1.35}}, "mean_anion_shifts_from_fluorite_A": {"tetragonal_along_a": 0.35, "polar_along_c": 0.272, "antipolar_along_c": 0.267}, "mean_stress_in_the_plane_GPa": 0.1}, "gap_eV": {"r²SCAN+rVV10": 3.75, "HSE06": 4.82}}, "uniform_reversal": {"by the tetragonal structure": {"motion": "The threefold oxygens go back through their fluorite sites, and the same layers end polar.", "barrier_meV_per_formula_unit": {"r²SCAN+rVV10": 41.9, "r²SCAN": 39.9, "PBEsol": 37.8, "HSE06": 37.7}, "polarisation_uC_per_cm2": {"r²SCAN+rVV10": 47.0, "r²SCAN": 45.0, "PBEsol": 47.7, "LDA": 49.0}, "steepest_slope_as_a_field_there_and_back_MV_per_cm": {"r²SCAN+rVV10": [7.1, 11.2], "r²SCAN": [7.2, 10.7], "PBEsol": [7.0, 10.6], "LDA": [9.8, 12.0]}, "reversed_state's_energy_meV_per_formula_unit": {"r²SCAN+rVV10": 30.5, "r²SCAN": 29.3, "PBEsol": 26.9, "LDA": 27.1}, "r²SCAN+rVV10": {"tetragonal_minimum": "yes", "polarisation_normal_to_the_film_uC_per_cm2": 27.4, "anions'_mean_travel_against_the_cations_A": 0.522, "effective_charge_of_an_anion_over_that_travel_e": -1.97, "images": {"charge_switched_uC_per_cm2": [0.0, 5.1, 10.5, 17.5, 24.8, 38.2, 51.2, 62.2, 72.7, 79.5, 90.4, 91.4, 94.0], "energy_meV_per_formula_unit": [0.0, 6.1, 12.5, 20.5, 23.9, 16.4, 7.8, 17.9, 32.2, 35.5, 33.3, 41.9, 30.5], "largest_force_left_eV_per_A": 0.06}}, "top": {"r²SCAN+rVV10": {"a_b_c_A": [5.285, 5.103, 5.121], "angles_deg": [89.8, 90.1, 89.9], "volume_per_cation_site_A3": 34.53, "by_element": {"Nd": {"coordination": 6.4, "bond_A": 2.319, "bader_charge_e": 2.2}, "Zr": {"coordination": 6.6, "bond_A": 2.141, "bader_charge_e": 2.69}, "O": {"coordination": 3.3, "bond_A": 2.146, "bader_charge_e": -1.35}}, "mean_anion_shifts_from_fluorite_A": {"tetragonal_along_a": 0.347, "polar_along_c": -0.234, "antipolar_along_c": -0.22}, "mean_stress_in_the_plane_GPa": -1.1}, "gap_eV": {"r²SCAN+rVV10": 3.87, "HSE06": 4.95}}}, "with the layers changing roles": {"motion": "The spacer layers turn polar as the polar ones turn into spacers. Halfway is the Pbcn structure, or the tetragonal one where the antipolar shift vanishes.", "barrier_meV_per_formula_unit": {"r²SCAN+rVV10": 34.2, "r²SCAN": 32.7, "PBEsol": 32.2, "HSE06": 32.2}, "polarisation_uC_per_cm2": {"r²SCAN+rVV10": 46.4, "r²SCAN": 44.0, "PBEsol": 46.8, "LDA": 48.5}, "steepest_slope_as_a_field_there_and_back_MV_per_cm": {"r²SCAN+rVV10": [8.0, 3.7], "r²SCAN": [7.8], "PBEsol": [7.7, 3.4], "LDA": [7.1, 4.7]}, "reversed_state's_energy_meV_per_formula_unit": {"r²SCAN+rVV10": 22.2, "r²SCAN": 20.6, "PBEsol": 21.0, "LDA": 22.3}, "antipolar_shift_near_halfway_A": {"r²SCAN+rVV10": 0.04, "r²SCAN": 0.04, "PBEsol": 0.04, "LDA": 0.03}, "r²SCAN+rVV10": {"polarisation_normal_to_the_film_uC_per_cm2": 27.0, "anions'_mean_travel_against_the_cations_A": 0.515, "effective_charge_of_an_anion_over_that_travel_e": -1.97, "images": {"charge_switched_uC_per_cm2": [0.0, 2.1, 0.9, 0.9, 4.4, 11.6, 17.7, 24.5, 29.4, 40.7, 52.8, 61.2, 69.0, 75.2, 81.4, 87.2, 92.7], "energy_meV_per_formula_unit": [0.0, 3.8, 5.5, 2.7, 2.3, 13.1, 23.1, 29.5, 30.5, 26.2, 25.5, 30.9, 34.2, 33.1, 29.5, 24.9, 22.2], "largest_force_left_eV_per_A": 0.07}}, "top": {"r²SCAN+rVV10": {"a_b_c_A": [5.259, 5.12, 5.113], "angles_deg": [89.7, 90.5, 90.0], "volume_per_cation_site_A3": 34.42, "by_element": {"Nd": {"coordination": 7.0, "bond_A": 2.352, "bader_charge_e": 2.2}, "Zr": {"coordination": 6.3, "bond_A": 2.138, "bader_charge_e": 2.69}, "O": {"coordination": 3.2, "bond_A": 2.146, "bader_charge_e": -1.35}}, "mean_anion_shifts_from_fluorite_A": {"tetragonal_along_a": 0.292, "polar_along_c": -0.104, "antipolar_along_c": 0.111}, "mean_stress_in_the_plane_GPa": -0.9}, "gap_eV": {"r²SCAN+rVV10": 3.95, "HSE06": 5.04}}}, "across the cation planes": {"motion": "The threefold oxygens go on through a plane of cations, by the Pbcm structure. That moves charge the opposite way to the other two routes.", "barrier_meV_per_formula_unit": {"r²SCAN+rVV10": 126.1, "r²SCAN": 136.7, "PBEsol": 128.4, "LDA": 127.8, "HSE06": 154.7}, "polarisation_uC_per_cm2": {"r²SCAN+rVV10": 65.6, "r²SCAN": 67.3, "PBEsol": 66.0, "LDA": 66.0}, "steepest_slope_as_a_field_there_and_back_MV_per_cm": {"r²SCAN+rVV10": [14.9, 13.9], "r²SCAN": [15.4, 14.7], "PBEsol": [15.4, 14.6], "LDA": [16.1, 15.1]}, "reversed_state's_energy_meV_per_formula_unit": {"r²SCAN+rVV10": 4.3, "r²SCAN": 4.5, "PBEsol": 3.8}, "r²SCAN+rVV10": {"polarisation_normal_to_the_film_uC_per_cm2": 38.2, "anions'_mean_travel_against_the_cations_A": 0.711, "effective_charge_of_an_anion_over_that_travel_e": -2.02, "images": {"charge_switched_uC_per_cm2": [0.0, 7.8, 18.0, 30.6, 46.5, 64.3, 82.4, 98.5, 112.4, 123.3, 131.3], "energy_meV_per_formula_unit": [0.0, 7.2, 35.8, 74.2, 110.4, 125.9, 112.6, 79.1, 38.4, 11.7, 4.3], "largest_force_left_eV_per_A": 0.08}}, "top": {"r²SCAN+rVV10": {"a_b_c_A": [5.329, 5.029, 5.062], "angles_deg": [91.3, 90.3, 90.2], "volume_per_cation_site_A3": 33.91, "by_element": {"Nd": {"coordination": 6.6, "bond_A": 2.377, "bader_charge_e": 2.2}, "Zr": {"coordination": 6.1, "bond_A": 2.129, "bader_charge_e": 2.67}, "O": {"coordination": 3.1, "bond_A": 2.125, "bader_charge_e": -1.34}}, "mean_anion_shifts_from_fluorite_A": {"tetragonal_along_a": 0.354, "polar_along_c": 0.614, "antipolar_along_c": 0.612}, "mean_stress_in_the_plane_GPa": 1.4}, "gap_eV": {"r²SCAN+rVV10": 3.77, "HSE06": 4.81}}}}, "easiest_uniform_route": {"r²SCAN+rVV10": "with the layers changing roles", "r²SCAN": "with the layers changing roles", "PBEsol": "with the layers changing roles", "HSE06": "with the layers changing roles"}, "lowest_free_path_found": {"search": "PET-MAD relaxed 14 paths, towards 3 reversed states. The one that was kept, by its r²SCAN+rVV10 top, began as the route with the layers changing roles, taken as a moving front. It has 2 high summits in PET-MAD, of which r²SCAN+rVV10 refined 1.", "barrier_meV_per_formula_unit": {"r²SCAN+rVV10": 27.5, "r²SCAN": 26.4, "PBEsol": 25.6, "LDA": 22.5, "HSE06": 24.6}, "r²SCAN+rVV10": {"barrier_eV_per_cell": 0.88, "barrier_over_the_lowest_uniform_one": 0.8, "rows_of_oxygen_at_the_top": {"under a fifth of the way": 0, "on their way": 9, "over four fifths of the way": 7}}, "top": {"r²SCAN+rVV10": {"a_b_c_A": [5.253, 5.122, 5.115], "angles_deg": [89.6, 90.5, 90.1], "volume_per_cation_site_A3": 34.4, "by_element": {"Nd": {"coordination": 7.0, "bond_A": 2.363, "bader_charge_e": 2.21}, "Zr": {"coordination": 6.4, "bond_A": 2.138, "bader_charge_e": 2.69}, "O": {"coordination": 3.3, "bond_A": 2.146, "bader_charge_e": -1.35}}, "mean_anion_shifts_from_fluorite_A": {"tetragonal_along_a": 0.298, "polar_along_c": -0.114, "antipolar_along_c": 0.133}, "mean_stress_in_the_plane_GPa": -1.2}, "gap_eV": {"r²SCAN+rVV10": 4.01, "HSE06": 5.11}}}, "changes": {"from": "ZrO2 with Nd on 6.25% of the cation sites and compensating vacancies on 1.56% of the O sites, stress-free", "the barrier to uniform reversal by the tetragonal structure, in meV per formula unit": {"r²SCAN+rVV10": 1.5, "r²SCAN": 0.0, "PBEsol": 0.2, "HSE06": -1.1, "methods_agree_on_the_sign": "too close to tell"}, "the barrier to uniform reversal with the layers changing roles, in meV per formula unit": {"r²SCAN+rVV10": -0.4, "r²SCAN": -0.5, "PBEsol": -0.6, "LDA": -0.3, "HSE06": -0.7, "methods_agree_on_the_sign": "too close to tell"}, "the barrier to uniform reversal across the cation planes, in meV per formula unit": {"r²SCAN+rVV10": 1.0, "r²SCAN": 0.6, "PBEsol": 0.5, "LDA": 1.7, "HSE06": 0.1, "methods_agree_on_the_sign": "too close to tell"}, "the barrier on the lowest free path found, in meV per formula unit": {"r²SCAN+rVV10": -1.2, "r²SCAN": -1.4, "PBEsol": -1.6, "LDA": -1.7, "HSE06": -2.1, "methods_agree_on_the_sign": "too close to tell"}, "the polarisation that reverses by the tetragonal structure, in μC/cm²": {"r²SCAN+rVV10": 0.2, "r²SCAN": 0.0, "PBEsol": 0.1, "LDA": 0.6, "methods_agree_on_the_sign": "too close to tell"}, "the polarisation that reverses across the cation planes, in μC/cm²": {"r²SCAN+rVV10": -0.1, "r²SCAN": 0.0, "PBEsol": 0.0, "LDA": 0.0, "methods_agree_on_the_sign": "too close to tell"}}, "r²SCAN+rVV10_structure_at_the_top_with_the_layers_changing_roles": {"cell_A": [[10.519, 0.072, -0.017], [-0.071, 10.239, -0.017], [-0.071, 0.072, 10.226]], "fractional_positions": {"Nd": "0.9989 0.9943 0.0268; 0.2453 0.4999 0.2698", "Zr": "0.0065 0.9986 0.5246; 0.9889 0.2540 0.2786; 0.9960 0.2583 0.7756; 0.0017 0.5024 0.0191; 0.0131 0.4917 0.5248; 0.9872 0.7526 0.2775; 0.9947 0.7506 0.7683; 0.2391 0.9959 0.2842; 0.2421 0.9912 0.7731; 0.2390 0.2310 0.0038; 0.2641 0.2553 0.5264; 0.2426 0.4991 0.7801; 0.2585 0.7616 0.0319; 0.2622 0.7546 0.5267; 0.5012 0.0127 0.0271; 0.5126 0.9987 0.5307; 0.5015 0.2457 0.2804; 0.4931 0.2618 0.7815; 0.5068 0.5209 0.0101; 0.5092 0.4994 0.5255; 0.4955 0.7620 0.2795; 0.4904 0.7639 0.7785; 0.7430 0.0025 0.2734; 0.7465 0.9914 0.7755; 0.7553 0.2462 0.0163; 0.7602 0.2533 0.5272; 0.7339 0.5006 0.2722; 0.7468 0.4952 0.7721; 0.7563 0.7501 0.0165; 0.7600 0.7524 0.5217", "O": "0.1596 0.1142 0.1384; 0.0837 0.1077 0.3757; 0.1719 0.1091 0.6240; 0.1107 0.1258 0.8791; 0.0939 0.3622 0.1425; 0.1388 0.3578 0.4074; 0.1102 0.3687 0.6531; 0.1413 0.3716 0.8979; 0.1568 0.6086 0.1003; 0.0859 0.6143 0.3814; 0.1701 0.6122 0.6278; 0.0847 0.6034 0.8627; 0.1147 0.8529 0.1595; 0.1460 0.8699 0.4071; 0.1050 0.8709 0.6504; 0.1459 0.8604 0.8925; 0.4016 0.1722 0.1206; 0.3402 0.1423 0.3770; 0.4243 0.1459 0.6290; 0.3514 0.1301 0.8755; 0.4017 0.3802 0.3959; 0.3583 0.3882 0.6515; 0.3867 0.3819 0.9140; 0.4056 0.6430 0.1322; 0.3461 0.6549 0.3844; 0.4222 0.6436 0.6309; 0.3486 0.6370 0.8830; 0.3545 0.8992 0.1486; 0.3985 0.8929 0.4005; 0.3592 0.8861 0.6512; 0.3925 0.8855 0.9030; 0.6440 0.1338 0.1420; 0.5938 0.1084 0.3849; 0.6714 0.1068 0.6291; 0.6007 0.1302 0.8881; 0.5554 0.3955 0.1549; 0.6495 0.3624 0.3924; 0.6069 0.3633 0.6452; 0.6398 0.3816 0.8986; 0.6548 0.6248 0.1285; 0.5857 0.6119 0.3776; 0.6710 0.6033 0.6211; 0.6035 0.6313 0.8762; 0.5957 0.8874 0.1522; 0.6472 0.8668 0.3976; 0.6088 0.8644 0.6508; 0.6381 0.8827 0.9045; 0.8870 0.1423 0.1448; 0.8397 0.1353 0.3899; 0.9205 0.1423 0.6321; 0.8484 0.1284 0.8832; 0.8313 0.3867 0.1438; 0.8942 0.3854 0.3996; 0.8603 0.3832 0.6514; 0.8919 0.3711 0.9008; 0.9100 0.6410 0.1257; 0.8319 0.6420 0.3704; 0.9171 0.6408 0.6196; 0.8458 0.6228 0.8834; 0.8426 0.8753 0.1531; 0.8962 0.8830 0.3989; 0.8555 0.8851 0.6440; 0.8827 0.8643 0.8877"}}, "run_times": ["tighter r²SCAN+rVV10 relaxations of the phases in our DFT code, 6 runs (95 atoms): 49 to 113 s each on 8 vCPUs (AMD EPYC 9755, Intel Xeon).", "one route's r²SCAN+rVV10 relaxations and elastic bands in our DFT code, with starts and steps from PET-MAD, 4 runs (95 atoms): 605 to 2,361 s each on 8 vCPUs (AMD EPYC 9755).", "a search for paths with PET-MAD, and its r²SCAN+rVV10 saddles in our DFT code, 2 runs (95 atoms): 1,428 to 1,810 s each on 16 vCPUs (AMD EPYC 9755, Intel Xeon 6975P-C).", "r²SCAN+rVV10 single points in our DFT code, with a search for lower electronic states and Bader charges (95 atoms): 1,675 s on 8 vCPUs (AMD EPYC 9755).", "the phases, bands and saddle relaxed again in r²SCAN, in our DFT code, with steps from PET-MAD (95 atoms): 2,132 s on 8 vCPUs (AMD EPYC 9755).", "tighter r²SCAN relaxations of the phases in our DFT code (95 atoms): 346 s on 8 vCPUs (AMD EPYC 9755).", "r²SCAN single points in our DFT code, with a search for lower electronic states (95 atoms): 853 s on 8 vCPUs (AMD EPYC 9755).", "the phases, bands and saddle relaxed again in PBEsol, in our DFT code, with steps from PET-MAD (95 atoms): 1,592 s on 8 vCPUs (AMD EPYC 9755).", "tighter PBEsol relaxations of the phases in our DFT code (95 atoms): 223 s on 8 vCPUs (AMD EPYC 9755).", "PBEsol single points in our DFT code, with a search for lower electronic states (95 atoms): 585 s on 8 vCPUs (AMD EPYC 9755).", "the phases, bands and saddle relaxed again in LDA, in our DFT code, with steps from PET-MAD (95 atoms): 2,042 s on 8 vCPUs (AMD EPYC 9755).", "tighter LDA relaxations of the phases in our DFT code (95 atoms): 196 s on 8 vCPUs (AMD EPYC 9755).", "LDA single points in our DFT code, with a search for lower electronic states (95 atoms): 543 s on 8 vCPUs (AMD EPYC 9755).", "HSE06 single points in our DFT code, with a search for lower electronic states (95 atoms): 66 s on one H100.", "r²SCAN+rVV10 single points in our DFT code, with a search for lower electronic states and Berry phases (95 atoms): 2,362 s on 8 vCPUs (AMD EPYC 9755).", "r²SCAN single points in our DFT code, with a search for lower electronic states and Berry phases (95 atoms): 2,524 s on 8 vCPUs (AMD EPYC 9755).", "PBEsol single points in our DFT code, with a search for lower electronic states and Berry phases (95 atoms): 1,264 s on 8 vCPUs (AMD EPYC 9755).", "LDA single points in our DFT code, with a search for lower electronic states and Berry phases (95 atoms): 1,232 s on 8 vCPUs (AMD EPYC 9755)."]}